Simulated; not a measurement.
{"formula": "Fe2Rh3Al", "space_group": "Cmmm", "property": "magnetic ground state among collinear orders", "method": {"name": "r²SCAN", "program": "dft", "known_error": "On metals of V to Ni other than oxides and halides in our tests, it told rightly whether a magnet has a net moment or is an antiferromagnet in 82 of 96, made strong magnets' net moments 14% too large on average, and gave moments to 13 of 22 that have no magnetic order. Its competing phases and elements may have used any of our builds. Put on one zero, their energies agreed within 0.13 meV per atom in nine of ten, but about one magnetic run in fifty ended in another state."}, "notes": ["The moments are spins alone, and a site's is that within a sphere whose radius is about 0.4 of its atom's shortest bond.", "A label such as Rh1 counts that element's sites, in the structure's order.", "Moments that are too large can reverse the polarisation's sign, as they do in iron.", "r²SCAN puts the magnetic metals Cr, Fe and Co too low in energy beside many of their compounds, so one that has been made can seem unstable, most of all where that element is among its competing phases.", "In our tests r²SCAN made most magnetic metals' net moments too large, a few by over half. A weak moment can be several times too large, and even a large one may not be real."], "caution": "Some of these results are doubtful; see the notes after them.", "structure": {"cell": {"a": 4.227, "b": 12.749, "c": 2.968}, "sites": [["Fe", "4i", 0, 0.3324, 0], ["Rh", "2c", 0.5, 0, 0.5], ["Rh", "4j", 0, 0.165, 0.5], ["Al", "2a", 0, 0, 0]], "relaxed_in": "r²SCAN", "starting_structure": "a calculated one from the Alexandria database"}, "values": {"magnetic_order": "ferromagnetic", "kind_of_order_is_decided_in_this_method": true, "net_moment_μB_per_formula_unit": 8.73, "magnetisation_T": 1.27, "site_moments_μB": {"Fe": 3.4, "Rh1": 0.62, "Rh2": 0.81, "Al": -0.04}, "spin_polarisation_at_fermi_level_percent": -69, "list_of_orders": [{"order": "parallel spins", "energy_meV_per_magnetic_atom": 0}, {"order": "spins opposed in all of the Fe–Fe pairs at 2.98 Å and none at 4.26 Å", "energy_meV_per_magnetic_atom": 15.3}, {"order": "spins opposed in half of the Fe–Fe pairs at 2.98 Å and none at 4.26 Å", "energy_meV_per_magnetic_atom": 46}, {"order": "spins opposed in 1/4 of the Fe–Fe pairs at 2.98 Å and all at 4.26 Å", "energy_meV_per_magnetic_atom": 49}]}, "ground_state": {"method": "r²SCAN", "program": "dft", "energy_above_hull_meV_per_atom": 19}, "notes_on_the_results": {"notes": ["By their coarse meshes of k-points, the list's energies can be several meV off.", "The polarisation is averaged over about 0.1 eV, and is negative since it favours the minority spin.", "This is the lowest state found from 15 collinear starts. The list's distances and energies, per Fe, are from rougher runs with fewer k-points, on the structure relaxed from parallel spins. With the two compared states relaxed and with the full k-points, the best other state lies 10.6 meV per Fe higher. The list leaves out further states, from +59 up.", "The ground state leaves out spin–orbit coupling, which is strong on Rh, and can change or remove the moments, and with them the order and any gap."]}}